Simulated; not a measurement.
{"what": "One Xe atom of 6.8 eV hits bare Pt(111), at 45° from the normal, as an ion from a plasma would", "aimed_at": "point 2 of an evenly scattered sequence, travelling at 36° from the x axis", "series": "Other records change one of the energy, the projectile, the angle, the aim and the surface.", "method": "Born–Oppenheimer dynamics on r²SCAN forces from plane-wave PAW DFT in VASP, at a cutoff of 400 eV, with the PAW files Pt and Xe_GW, the Γ point, Gaussian smearing of 0.2 eV and no dipole correction. Our script moved the atoms by velocity Verlet, with a varying time step. The slab was relaxed in r²SCAN, to forces of 0.02 eV/Å, and starts at rest, with no thermal or zero-point motion. The Xe arrives as a neutral atom with 6.8 eV far from the surface, and stands for an ion that has been neutralised on its way in. The atoms at the slab's back are on weak springs, with friction and a mass of at least 16 daltons, so that they take up the shock as a deep solid would. Atoms over 5.5 Å to the side of the first contact have a weaker friction, which takes up what would have spread sideways, unless the projectile has touched them or they're off their sites. Spin-polarised states are tried as atoms come loose, but only for H and for those with two or more unpaired electrons when free, and not always for fast ones, which can be taken out from 1 Å beyond a bond's length. If a trial's state is lower, and the atom or group that gains the moment is loose, that gets the difference back as motion, having been pulled back by too high a state. Otherwise the difference is lost. Whatever comes clear of the slab is taken out of the cell, and its energy is corrected for the rest of its way by calculating it and the slab apart. The run ends 60 fs after the last atom had 1 eV or was on its way out, or at a limit of time or steps. It goes on for up to 510 fs after the hardest collision while a halogen, or a projectile heavier than He, is driven in and most of the energy is potential, since it may then rebound. If a bond has changed, an atom other than H is over 2 Å from its place, or the slab has gained or lost an atom, it's then relaxed with its back held, which is a sudden quench.", "surface": "The slab was cut from the bulk crystal, with 5 atomic layers. The lowest 2 are held at the bulk's places. For this impact it was repeated sideways, to 2.33 times the area. The cell is Pt₁₄₀, over 187 Å², and 9.0 Å thick. Here only 28 atoms count as its back, and the rest are free.", "known_errors": "This is one trajectory, and no yield or mean. The first collision changes smoothly with the aim and the energy, but what leaves and what damage stays can change wholly with a shift of a few tenths of an Å, as a real surface's vibrations would bring. The surface is undamaged, where one under a plasma is soon disordered. The electrons stay in their ground state, so an ion's neutralisation energy and any heating of the electrons are left out. The usual cells' sizes and frictions were tested with the learned potential NEP89 and a ZBL repulsion, on 780 impacts of Ar at 25 to 75 eV on 13 surfaces, against cells of about 800 to 1,500 atoms, which for the amorphous ones were wider but no deeper. The projectile's fate was the same in 97%, and the energy that it kept differed by a mean 0.4% of the impact's. Where either cell lost an atom off its top, both lost as many in about 70%. The counts of broken bonds differed by 28% of their mean. In r²SCAN this method passed our check against measured scattering and trapping of noble gases on Pt and W, which doesn't test damage or sputtering. For Xe of 4 to 14 eV on Pt(111), the 89 of 96 trajectories that left at the measured angles lost a mean 47% of their energy, against 53% measured at 800 K (Rettner, Barker and Bethune, Phys. Rev. Lett. 67, 2183 (1991), read off a later replot). Their mean error was 11% of the loss, and 34% of its larger changes, of which 94% had the right sign. That met the mark that we had set beforehand. Of He atoms of 8, 15 and 25 eV on W(100), in a narrower cell of 64 atoms with the c(2×2) reconstruction, 0 of 32, 4 of 32, 9 of 32 weren't reflected, which a thin slab and a short run overstate, against 1%, 6%, 20% measured (van Gorkum and Kornelsen, Radiat. Eff. 52, 25 (1980)). That met the mark that we had set beforehand.", "depths": "Depths count down from the host's top, which is the highest atom of its own elements in the slab at rest, outside any loose molecule, and are negative above that. Bonds are judged by distance.", "first_atoms_near_the_line_of_flight_in_r²SCAN": [{"atom": "Pt", "depth_Å": 0.0, "off_the_line_by_Å": 0.7, "bonded_to": "9 Pt", "its_shortest_bond_Å": 2.77, "Bader_charge_e": -0.05}, {"atom": "Pt", "depth_Å": 0.0, "off_the_line_by_Å": 1.57, "bonded_to": "9 Pt", "its_shortest_bond_Å": 2.77, "Bader_charge_e": -0.05}, {"atom": "Pt", "depth_Å": 2.33, "off_the_line_by_Å": 1.2, "bonded_to": "12 Pt", "its_shortest_bond_Å": 2.77, "Bader_charge_e": 0.04}, {"atom": "Pt", "depth_Å": 2.33, "off_the_line_by_Å": 1.87, "bonded_to": "12 Pt", "its_shortest_bond_Å": 2.77, "Bader_charge_e": 0.04}], "outcome_in_r²SCAN": "The Xe is reflected, and keeps 3.28 eV (48.3% of its energy). Nothing else leaves within 378 fs. No bond is left broken or new.", "the_trajectory_in_r²SCAN": {"fs": 378, "steps": 74, "the_projectile's_greatest_depth_Å": -1.77, "its_closest_approaches_Å": {"Pt": 2.17}, "what_came_clear": [{"what": "Xe", "through": "the top", "clear_after_fs": 318, "kinetic_energy_far_away_eV": 3.28, "degrees_from_the_normal": 45, "turned_by_degrees": 91, "cost_of_the_rest_of_its_way_when_taken_out_eV": 0.04}], "greatest_kinetic_energy_of_one_of_the_slab's_atoms_eV": {"Pt": {"in_the_trajectory": 1.78, "from_a_head-on_collision_of_two_free_atoms": 6.54}}, "where_the_energy_is_at_the_end_eV": {"the_motion_of_all_that_left": 3.28, "the_motion_of_all_that_stayed": 1.81, "potential_energy": 1.05, "taken_up_by_friction": 0.63, "lost_by_the_total's_error": 0.02}, "some_steps": {"columns": ["fs", "the projectile's depth, Å", "its kinetic energy, eV", "its nearest atom, Å", "the slab's kinetic energy, eV", "the potential energy, eV"], "rows": [[1.3, -4.27, 6.86, "Pt 4.46", 0.0, -0.07], [24.0, -3.76, 6.89, "Pt 3.88", 0.0, -0.11], [44.4, -3.3, 6.91, "Pt 3.41", 0.0, -0.11], [64.9, -2.84, 6.77, "Pt 3.00", 0.0, 0.02], [85.8, -2.39, 6.21, "Pt 2.70", 0.02, 0.57], [108.1, -1.98, 4.92, "Pt 2.48", 0.13, 1.74], [129.4, -1.77, 2.55, "Pt 2.17", 0.87, 3.39], [141.4, -1.79, 2.17, "Pt 2.23", 1.83, 2.79], [201.0, -2.6, 3.38, "Pt 3.34", 1.41, 1.98], [230.1, -3.07, 3.42, "Pt 3.60", 1.09, 2.21], [259.1, -3.54, 3.4, "Pt 3.95", 1.08, 2.17], [317.6, -4.46, 3.33, "Pt 4.78", 1.41, 1.72], [359.6, null, null, null, 1.79, 1.16]]}}, "the_hardest_collision": {"about": "The step with the greatest force on the projectile, before anything had left. Its potential energy counts from the slab at rest and the projectile far away, and is a single point in each method on r²SCAN's structures. ", "fs": 129.4, "depth_Å": -1.77, "nearest_atom": "Pt", "distance_Å": 2.17, "r²SCAN_force_eV_per_Å": 11.6, "the_projectile's_kinetic_energy_eV": 2.55, "potential_energy_eV": {"r²SCAN": 3.39, "r²SCAN+rVV10": 3.05, "PBEsol": 2.75, "RPBE": 4.27}, "the_methods'_spread": "1.52 eV, which is 22% of the impact's energy"}, "starting_structure": {"about": "36 atoms at and beneath the first contact, relaxed in r²SCAN. All places are in Cartesian Å, with x and y from the aim, and z from the host's top. The line of flight crosses x = y = 0 at z = 2.00.", "cell": [[14.422, 2.776, 0.0], [-9.615, 11.102, 0.0], [0.0, 0.0, 23.0]], "atoms": ["Pt -1.58 -0.09 0.00", "Pt 0.82 -1.48 0.00", "Pt -1.58 2.68 0.00", "Pt -3.99 1.30 0.00", "Pt 0.82 -4.25 0.00", "Pt 3.23 -2.87 0.00", "Pt -3.98 -4.26 0.00", "Pt 3.22 2.68 0.00", "Pt -3.99 4.07 0.00", "Pt -1.58 -2.87 0.00", "Pt 0.82 1.30 0.00", "Pt -3.99 -1.48 0.00", "Pt 3.23 -0.09 0.00", "Pt 0.82 4.07 0.00", "Pt -1.58 -5.64 0.00", "Pt -6.39 -0.09 0.00", "Pt 0.02 -0.09 -2.33", "Pt -2.38 -1.48 -2.33", "Pt 0.02 -2.87 -2.33", "Pt -2.38 1.30 -2.33", "Pt 2.42 -1.48 -2.33", "Pt 0.02 2.69 -2.33", "Pt 2.43 1.30 -2.33", "Pt -2.38 -4.25 -2.33", "Pt -4.78 -0.09 -2.33", "Pt -4.79 -2.87 -2.33", "Pt 2.43 -4.25 -2.33", "Pt -2.38 4.07 -2.33", "Pt 0.02 -5.64 -2.33", "Pt -4.79 2.69 -2.33", "Pt -0.78 -1.48 -4.62", "Pt -0.78 1.30 -4.62", "Pt -3.18 -0.09 -4.62", "Pt 1.62 -0.09 -4.62", "Pt -3.18 -2.86 -4.62", "Pt 1.63 -2.86 -4.62"]}, "run_times": ["r²SCAN relaxation in VASP (140 atoms): 4,048 s on 32 vCPUs (AMD EPYC).", "single points of a free atom or molecule in VASP, in several spin states (r²SCAN) (1 atoms): 139 s on 16 vCPUs (AMD EPYC).", "a leg of a r²SCAN trajectory in VASP, 2 runs (141 atoms): 1,922 to 12,210 s each on 32 vCPUs (AMD EPYC, Intel Xeon).", "single points in VASP (r²SCAN, r²SCAN+rVV10, PBEsol, RPBE), 2 runs (140 to 141 atoms): 1,139 to 1,268 s each on 32 vCPUs (AMD EPYC, Intel Xeon).", "single points of a free atom or molecule in VASP, in several spin states (r²SCAN, r²SCAN+rVV10, PBEsol, RPBE) (1 atoms): 111 s on 16 vCPUs (AMD EPYC).", "r²SCAN single point in VASP, with Bader's charges by critic2 (140 atoms): 1,088 s on 32 vCPUs (Intel Xeon)."]}